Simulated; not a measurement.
{"material": "amorphous Ge₂₃Se₃₉Te₃₈", "family": "infrared chalcogenide glasses", "design": {"base": "Se", "second": "Ge", "second_percent": 23, "third": "Te", "third_percent": 38, "fourth": null, "fourth_percent": 0}, "nominal_atomic_percent": {"Ge": 23.0, "Se": 39.0, "Te": 38.0}, "method": "One cell of this glass, which learned potentials quenched from the melt and DFT then relaxed. One cell's values scatter about the glass's. The melts were cooled under a load, which was chosen to bring six trial glasses near their measured densities. So fast a quench leaves more disorder than a real glass has, and the composition may really crystallise or unmix. VASP then calculated the cells in r²SCAN+rVV10 at one k-point, without spin. A cell counts as relaxed if no force is over 0.15 eV/Å. A learned potential proposes how the ions follow a strain or a field, and directions in which it slides are pinned. That can leave one cell's modulus a fifth too high. The moduli are Voigt's averages, an upper bound. Neighbours are counted within 0.4 Å of the sum of their covalent radii but not across four-membered rings, and their means are over the atoms. The mean bond length averages each kind of bond's median. The formation energy is from the elements' crystals and molecules, whose runs had their own cutoff and k-meshes, with no correction. The electrons' responses are plain r²SCAN's. The spectrum is of independent electrons on a finer mesh, with the empty bands raised by HSE06's shift. Tauc's line is fitted where α is 100,000 to 400,000 per cm. The index is at 1550 nm, from that spectrum alone. The index leaves out the defects' absorption, below the Tauc gap or under 0.25 eV in r²SCAN. A nearly gapless cell's index can be a fifth from the others'.", "check_against_measurements": {"summary": "Against measurements on chalcogenide films and glasses, this method's mean error, and its root-mean-square error in a change, were: density 3% low and 4% (32 cases, and 1 with no value); Young's modulus 14% low and 20% (32 cases); index 7% high and 11% (18 cases); dielectric constant κ 4% high and 24% (8 cases, and 2 with no value); Tauc gap 22% low and 29% (27 cases). Over amorphous materials of all sorts, they were 1% high and 2% for 50 bond lengths, and 1% high and 13% for 53 coordination numbers. Between like materials the Tauc gap did no better than predicting no change. There were too few cases to judge dielectric constant κ. No formation energy or thermal conductivity was compared.", "properties": {"density": {"bar": "met", "least_change_taken_as_resolved": "10%"}, "Young's modulus": {"bar": "missed, with an error in a change of 20%, against a bar of 13% and 44% for predicting no change", "least_change_taken_as_resolved": "22%"}, "refractive index": {"bar": "missed, with an error in a change of 11%, against a bar of 3.5% and 22% for predicting no change", "least_change_taken_as_resolved": "13%"}, "mean bond length": {"bar": "missed, with an error in a change of 2.7% among films, against a bar of 2% and 22% for predicting no change", "least_change_taken_as_resolved": "4%"}, "mean coordination number": {"bar": "missed, with an error in a change of 13% (15% among films), against a bar of 10% and 69% for predicting no change", "least_change_taken_as_resolved": "17%"}}, "failed": {"Tauc gap, between like materials": "an error in a change of 29%, against a bar of 9% and 24% for predicting no change"}}, "atoms_in_the_cell": {"Ge": 23, "Se": 39, "Te": 38}, "density_g_per_cm3": 4.838, "youngs_modulus_gpa": 18.668, "mean_coordination": 2.48, "mean_bond_length_angstrom": 2.513, "formation_energy_ev_per_atom": -0.077, "static_dielectric_constant": 12.276, "refractive_index": 3.134, "tauc_gap_ev": 0.961, "bulk_modulus_gpa": 14.817, "shear_modulus_gpa": 7.236, "electronic_dielectric_constant": 9.056, "hse06_gap_between_levels_at_gamma_ev": 1.008, "failures": [], "structure_from_the_learned_potential": {"cubic_cell_side_angstrom": 14.854, "positions_angstrom": {"Ge": [[11.507, 0.515, 10.629], [14.362, 13.478, 6.658], [12.62, 6.419, 10.902], [11.687, 6.764, 4.255], [8.099, 10.21, 7.363], [7.016, 4.41, 8.526], [9.625, 12.641, 12.134], [12.863, 6.489, 7.406], [9.63, 6.146, 9.011], [13.248, 6.927, 14.515], [5.766, 12.617, 5.852], [9.617, 8.077, 4.754], [0.468, 8.278, 9.309], [3.54, 9.467, 10.931], [7.941, 0.824, 4.418], [7.141, 10.271, 10.908], [4.138, 10.033, 5.112], [9.479, 1.135, 13.588], [9.639, 6.695, 1.413], [7.862, 3.319, 1.67], [14.484, 0.562, 9.697], [6.775, 0.116, 0.838], [6.739, 8.084, 6.944]], "Se": [[6.248, 10.828, 4.329], [10.578, 13.893, 13.933], [10.839, 7.715, 7.743], [1.721, 10.251, 9.611], [8.296, 3.149, 4.004], [5.781, 2.167, 1.466], [7.229, 12.315, 12.111], [13.338, 8.646, 10.591], [10.245, 6.282, 11.286], [7.215, 6.842, 9.084], [5.196, 13.259, 0.385], [10.82, 5.184, 2.743], [7.545, 5.601, 0.936], [5.683, 3.963, 6.656], [13.206, 4.951, 9.144], [9.872, 2.543, 0.597], [3.561, 11.9, 6.498], [9.33, 8.802, 2.475], [0.806, 13.612, 8.639], [9.1, 9.917, 9.532], [1.137, 2.396, 9.847], [9.317, 4.026, 8.0], [10.874, 7.163, 14.277], [14.186, 0.862, 5.788], [9.739, 10.276, 5.643], [13.496, 14.71, 11.746], [5.256, 10.248, 9.472], [10.319, 2.288, 11.688], [3.677, 10.716, 12.941], [2.767, 9.697, 3.156], [10.032, 13.63, 10.014], [7.365, 12.458, 7.596], [12.602, 5.033, 5.594], [1.805, 6.329, 9.557], [12.481, 1.345, 8.621], [7.213, 0.544, 13.362], [6.985, 8.301, 12.258], [7.721, 6.749, 5.256], [13.866, 5.497, 12.676]], "Te": [[13.481, 8.305, 3.087], [4.38, 14.736, 9.103], [13.316, 3.217, 0.415], [6.849, 0.855, 9.8], [1.629, 0.631, 4.647], [3.532, 3.162, 7.979], [0.634, 11.92, 4.848], [11.026, 13.525, 5.047], [1.572, 2.922, 12.399], [6.224, 3.375, 10.759], [14.601, 8.311, 6.828], [0.397, 0.037, 0.186], [12.105, 12.404, 7.269], [4.099, 5.259, 0.495], [3.544, 13.186, 2.385], [2.348, 3.129, 0.559], [3.197, 6.955, 11.624], [12.368, 10.911, 14.83], [2.165, 3.282, 4.068], [3.354, 0.934, 13.299], [14.465, 9.273, 14.339], [3.641, 8.539, 14.397], [4.196, 7.779, 6.455], [8.595, 14.036, 2.494], [1.483, 12.449, 0.761], [13.186, 11.134, 3.422], [7.931, 9.226, 14.398], [5.47, 0.246, 5.151], [9.625, 0.682, 6.386], [1.747, 4.57, 6.498], [10.83, 10.374, 12.454], [3.301, 13.672, 11.415], [13.02, 2.131, 2.954], [12.944, 14.538, 1.774], [4.37, 5.942, 3.178], [2.001, 7.272, 3.589], [5.683, 9.18, 1.228], [14.507, 5.508, 1.446]]}}, "structure_relaxed_by_dft": {"cubic_cell_side_angstrom": 14.881, "positions_angstrom": {"Ge": [[11.554, 0.488, 10.678], [14.236, 13.385, 6.654], [12.628, 6.362, 10.936], [11.701, 6.709, 4.278], [8.159, 10.221, 7.413], [6.933, 4.433, 8.627], [9.591, 12.726, 12.237], [12.864, 6.343, 7.448], [9.615, 6.128, 9.077], [13.265, 6.958, 14.555], [5.89, 12.655, 5.877], [9.668, 8.037, 4.789], [0.469, 8.222, 9.34], [3.495, 9.497, 10.963], [8.102, 1.02, 4.356], [7.147, 10.258, 10.979], [4.262, 10.065, 5.085], [9.539, 1.207, 13.62], [9.635, 6.74, 1.394], [7.826, 3.439, 1.61], [14.526, 0.445, 9.662], [6.85, 0.206, 0.768], [6.803, 8.116, 6.984]], "Se": [[6.427, 10.837, 4.398], [10.612, 13.966, 14.021], [10.89, 7.645, 7.805], [1.688, 10.234, 9.584], [8.112, 3.377, 3.986], [5.781, 2.222, 1.389], [7.213, 12.287, 12.221], [13.341, 8.596, 10.602], [10.26, 6.246, 11.348], [7.234, 6.89, 9.16], [5.415, 13.231, 0.527], [10.82, 5.189, 2.7], [7.53, 5.715, 0.86], [5.688, 3.971, 6.704], [13.231, 4.844, 9.215], [9.844, 2.866, 0.406], [3.668, 11.944, 6.458], [9.335, 8.807, 2.53], [0.816, 13.56, 8.513], [9.115, 9.928, 9.614], [1.165, 2.238, 9.834], [9.231, 3.971, 8.157], [10.888, 7.289, 14.314], [13.997, 0.706, 5.685], [9.89, 10.186, 5.768], [13.525, 14.502, 11.676], [5.264, 10.243, 9.515], [10.588, 2.338, 11.824], [3.545, 10.81, 12.937], [2.861, 9.763, 3.153], [9.822, 13.83, 10.144], [7.389, 12.453, 7.703], [12.524, 4.92, 5.616], [1.822, 6.31, 9.646], [12.495, 1.288, 8.65], [7.281, 0.609, 13.316], [7.005, 8.29, 12.34], [7.807, 6.704, 5.367], [13.882, 5.498, 12.724]], "Te": [[13.494, 8.257, 3.098], [4.474, 14.804, 8.965], [13.224, 3.264, 0.378], [6.859, 0.95, 9.852], [1.603, 0.669, 4.906], [3.504, 3.14, 7.884], [0.429, 11.758, 4.896], [10.742, 13.363, 5.299], [1.53, 2.793, 12.411], [6.122, 3.417, 10.852], [14.604, 8.176, 6.854], [0.428, 14.756, 0.098], [12.008, 12.466, 7.53], [3.961, 5.257, 0.286], [3.711, 13.499, 2.457], [2.362, 2.993, 0.45], [3.096, 7.025, 11.772], [12.322, 10.923, 14.795], [2.033, 3.204, 4.056], [3.401, 0.84, 13.211], [14.452, 9.333, 14.312], [3.571, 8.664, 14.469], [4.277, 7.751, 6.327], [8.873, 14.468, 2.335], [1.651, 12.483, 0.991], [12.97, 10.95, 3.62], [7.907, 9.176, 14.5], [5.668, 0.264, 5.173], [10.036, 1.044, 6.094], [1.793, 4.69, 6.43], [11.038, 10.576, 12.281], [3.292, 13.722, 11.242], [12.972, 2.066, 2.896], [13.053, 14.488, 1.741], [4.368, 5.882, 2.941], [2.126, 7.324, 3.617], [5.584, 9.486, 1.232], [14.587, 5.449, 1.358]]}}, "run_times": ["melt and quench on a learned NEP in LAMMPS, and an anneal on PET-MAD-S 1.6, 6 runs (100 atoms): 783 to 805 s each on 4 vCPUs (AMD EPYC).", "r²SCAN+rVV10 relaxation in VASP, 6 runs (100 atoms): 678 to 1,995 s each on 16 vCPUs (AMD EPYC).", "r²SCAN response to a field in VASP, 3 runs (100 atoms): 1,153 to 3,544 s each on 16 vCPUs (AMD EPYC, Intel Xeon).", "r²SCAN+rVV10 force constants in VASP, 3 runs (100 atoms): 870 to 1,087 s each on 16 vCPUs (AMD EPYC).", "r²SCAN+rVV10 elastic constants in VASP, 6 runs (100 atoms): 906 to 1,748 s each on 16 vCPUs (AMD EPYC, Intel Xeon).", "HSE06 levels in VASP, 4 runs (100 atoms): 170 to 290 s each on 16 vCPUs (Intel Xeon).", "r²SCAN optical spectrum in VASP, 4 runs (100 atoms): 424 to 1,065 s each on 16 vCPUs (AMD EPYC, Intel Xeon).", "r²SCAN response to a field in VASP, with no result: 8,743 s on 16 vCPUs (Intel Xeon)."]}